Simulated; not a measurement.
{"formula": "Y3CuAg", "space_group": "Cmcm", "property": "altermagnetism and spin splitting", "method": {"name": "r²SCAN", "program": "dft", "known_error": "Its classing of a given order agreed with a second analysis for all 137 antiferromagnets in our tests, so it is as sure as the calculated order and structure."}, "notes": ["The remaining notes are on the crystal's structure and ground state.", "r²SCAN can give a metal moments that are too large, or that the real one lacks, and can choose the wrong order."], "structure": {"cell": {"a": 5.045, "b": 19.359, "c": 5.039}, "sites": [["Y", "4c", 0, 0.0679, 0.25], ["Y", "4c", 0, 0.2502, 0.25], ["Y", "4c", 0, 0.4324, 0.25], ["Cu", "4c", 0, 0.6574, 0.25], ["Ag", "4c", 0, 0.842, 0.25]], "relaxed_in": "r²SCAN", "starting_structure": "a calculated one from the Alexandria database"}, "values": {"is_altermagnet": false, "largest_spin_moment_within_a_sphere_μB": 0.22}, "ground_state": {"method": "r²SCAN", "program": "dft", "energy_above_hull_meV_per_atom": 40, "magnetic_order": "antiferromagnetic"}, "notes_on_the_results": {"notes": ["In the calculated order, spins are parallel out to 6.22 Å, and opposed in all of the Y1–Y3 pairs at 7.06 Å and in none of the Y1–Y1 pairs at 7.13 Å. An element's sites are numbered as they come in the structure. The real crystal's pattern can be another.", "It isn't an altermagnet, since a translation takes one spin's atoms to the other's, which makes the two spins' bands the same at every k-point. None of the orders that were searched is one."]}}